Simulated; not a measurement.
{"formula": "Ca6AgIn2", "space_group": "P-3m1", "property": "electric field gradients and quadrupole couplings", "method": {"name": "r²SCAN", "program": "dft", "known_error": "These runs use the DFT code's usual PAW data, as the ground state did."}, "notes": ["The gradients are for atoms at rest. Vzz is the tensor's principal value of largest size. A coupling is the size of eQVzz/h, for the isotope's tabulated quadrupole moment Q (Stone, IAEA, INDC(NDS)-0833, 2021). A site's number counts its element's sites in the structure's order.", "Spin–orbit coupling is left out, which can move the gradients at and beside In. In our tests it moved some heavy elements' by next to nothing, and Bi's in Bi₂Se₃ by over half.", "The gradients are those of the magnetic state, whose order, uneven filling of the orbitals or slight distortion can give a site a gradient or an asymmetry that the structure's symmetry forbids. Where it makes a site's atoms differ, the largest is given. An NQR line leaves out the hyperfine field of that order, which would split it."], "caution": "Some of these results are doubtful; see the notes after them.", "structure": {"cell": {"a": 5.556, "c": 10.436}, "sites": [["Ca", "2c", 0, 0, 0.2805], ["Ca", "2d", "1/3", "2/3", 0.08], ["Ca", "2d", "1/3", "2/3", 0.4304], ["Ag", "1a", 0, 0, 0], ["In", "2d", "1/3", "2/3", 0.7447]], "relaxed_in": "r²SCAN", "starting_structure": "a calculated one from the Alexandria database"}, "values": {"sites": {"Ca1": {"Vzz_1e21_V_per_m2": 1.18, "asymmetry": 0.0, "isotope": "43Ca", "quadrupole_coupling_size_MHz": 1.16, "highest_NQR_line_MHz": 0.249}, "Ca2": {"Vzz_1e21_V_per_m2": -0.09, "asymmetry": 0.0, "isotope": "43Ca", "quadrupole_coupling_size_MHz": 0.093, "highest_NQR_line_MHz": 0.02}, "Ca3": {"Vzz_1e21_V_per_m2": -1.76, "asymmetry": 0.0, "isotope": "43Ca", "quadrupole_coupling_size_MHz": 1.74, "highest_NQR_line_MHz": 0.373}, "Ag": {"Vzz_1e21_V_per_m2": 6.9, "asymmetry": 0.0}, "In": {"Vzz_1e21_V_per_m2": 5.26, "asymmetry": 0.0, "Vzz_axis": "along c (towards a neighbouring Ca)", "isotope": "115In", "quadrupole_coupling_size_MHz": 98.1, "highest_NQR_line_MHz": 16.4}}}, "ground_state": {"method": "r²SCAN", "program": "dft", "energy_above_hull_meV_per_atom": 40, "magnetic_order": "ferromagnetic", "kind_of_order_is_decided_in_this_method": false}, "notes_on_the_results": {"notes": ["At Ca1, Ca2, Ca3 and Ag, a coarser mesh of k-points may change the gradient by up to a quarter, or by 0.04 × 10²¹ V/m² where it is small.", "The remaining notes are on the crystal's structure and ground state.", "Another structure of this formula, one from Alexandria in space group P4_2/mnm, lies 24 meV per atom below the crystal.", "The magnetic order is undecided, since a rougher run with opposed spins, which are slight within the atomic spheres, ended near or below parallel spins and wasn't followed up. DFT often gives a metal weak moments that the real one lacks, so this one's may not be real."]}, "run_times": {"this_property": ["r²SCAN single point with electric field gradients (9 atoms, 1,800 k-points, spin-polarised): 86 s on 16 vCPUs (Intel Xeon).", "r²SCAN single point with electric field gradients on a coarser k-mesh as a check (9 atoms, 882 k-points, spin-polarised): 2.3 min on 4 vCPUs (Intel Xeon).", "Together these used 32 vCPU-minutes."]}}